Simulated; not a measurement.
{"material": "amorphous Ge₄₂S₅₈", "nominal_atomic_percent": {"Ge": 42.0, "S": 58.0}, "how_its_cells_were_made": "A learned potential (a NEP) cooled 6 melts of about 100 atoms (starting temperature 1200 K) at 0.7 K/ps, under 0.3 GPa, and another, PET-MAD, annealed them. VASP, in r²SCAN+rVV10 without spin, then relaxed each glass's atoms and volume at 0 K. The melts were cooled under a load, which was chosen to bring six trial glasses near their measured densities. So fast a quench leaves more disorder than a real glass has, and the composition may really crystallise or unmix.", "cell": "Number 6 of 6. One cell's values scatter about the glass's.", "atoms_in_the_cell": {"Ge": 42, "S": 58}, "structure": {"method": "A learned potential's quench, last relaxed in r²SCAN+rVV10 by our DFT code.", "cubic_cell_side_angstrom": 13.543, "positions_angstrom": {"Ge": [[2.2, 3.89, 2.89], [0.81, 3.08, 12.83], [7.85, 1.7, 1.72], [12.41, 11.62, 8.33], [4.33, 4.16, 9.65], [6.1, 9.81, 13.29], [10.01, 4.58, 2.89], [13.38, 8.32, 7.28], [13.07, 13.23, 12.13], [4.69, 6.52, 12.33], [1.9, 12.49, 12.81], [7.27, 6.46, 9.88], [7.22, 4.87, 4.71], [7.34, 12.54, 6.35], [4.4, 1.39, 1.5], [4.66, 8.06, 10.31], [3.48, 6.71, 7.38], [6.03, 6.99, 5.56], [9.92, 11.13, 4.12], [5.63, 8.21, 1.64], [3.22, 13.06, 3.0], [12.93, 0.16, 9.68], [12.42, 8.08, 4.03], [10.2, 2.9, 12.88], [7.02, 4.86, 2.15], [4.21, 10.77, 3.71], [6.65, 10.43, 3.93], [11.36, 2.07, 9.13], [0.1, 0.72, 2.95], [7.08, 12.54, 12.94], [12.41, 10.41, 2.28], [13.18, 6.45, 2.19], [5.18, 1.79, 4.98], [1.01, 8.34, 10.43], [2.79, 0.91, 9.92], [10.0, 0.21, 6.77], [11.75, 10.2, 11.24], [5.38, 11.74, 10.01], [2.65, 1.99, 5.95], [12.99, 7.89, 13.54], [2.55, 7.96, 4.29], [10.5, 4.73, 10.31]], "S": [[7.37, 10.34, 6.07], [8.83, 13.48, 4.88], [3.08, 12.31, 9.68], [3.69, 9.25, 2.02], [8.17, 11.21, 2.57], [9.5, 5.18, 4.94], [6.94, 2.91, 5.8], [1.35, 3.62, 4.89], [0.22, 9.9, 0.61], [0.56, 10.42, 7.41], [6.29, 4.79, 8.74], [9.51, 2.63, 10.44], [0.11, 9.94, 4.09], [11.55, 7.79, 6.07], [6.92, 8.17, 3.5], [1.21, 7.11, 12.27], [6.53, 8.42, 9.06], [0.4, 10.43, 10.92], [12.96, 7.37, 9.24], [4.5, 9.95, 11.68], [8.73, 0.19, 0.33], [4.13, 4.33, 11.83], [11.37, 12.31, 2.48], [1.8, 5.86, 1.87], [10.79, 10.32, 9.21], [6.08, 0.05, 11.32], [10.98, 5.07, 12.4], [4.05, 6.06, 4.86], [5.46, 11.75, 0.74], [12.38, 4.06, 9.28], [1.34, 12.57, 1.71], [8.45, 13.05, 8.22], [5.24, 6.04, 1.37], [8.0, 10.56, 12.38], [2.8, 8.75, 9.14], [1.5, 2.29, 1.5], [1.33, 6.99, 6.3], [4.55, 1.97, 9.13], [2.58, 4.88, 8.53], [1.77, 0.07, 4.69], [8.92, 5.84, 1.45], [4.35, 3.38, 2.8], [3.59, 9.69, 5.55], [11.76, 12.47, 6.36], [10.82, 8.81, 2.59], [9.41, 6.29, 9.14], [6.86, 3.25, 0.51], [12.18, 4.45, 2.3], [11.15, 8.3, 12.26], [2.41, 1.3, 12.14], [11.14, 12.04, 12.33], [12.42, 1.65, 13.1], [9.74, 2.33, 2.74], [6.26, 0.72, 2.99], [0.99, 1.39, 8.66], [5.29, 13.25, 6.17], [7.06, 6.44, 12.06], [10.58, 2.31, 7.04]]}}, "density": {"method": "The volume that VASP's r²SCAN+rVV10 gave after the learned potential's quench.", "known_error": "It was about 4% under the measured density in 32 chalcogenide glasses and films.", "g_per_cm3": 3.28}, "thermal_conductivity": {"method": "Calculated by the harmonic theory of Allen and Feldman, in r²SCAN+rVV10 without spin, by our plane-wave PAW DFT code. That relaxed the cell's atoms again at its volume, to 0.003 eV/Å, and found its force constants by perturbation theory, at 300 eV and Γ. They were interpolated to 4×4×4 wavevectors, with the long-ranged forces of the Born charges. A mode's diffusivity sums its couplings to the others by the heat flux, and we gave that sum's delta function a Gaussian's standard deviation of 0.59 meV, which is four spacings of the lower half of the modes. The modes have Bose–Einstein statistics, and the structure is frozen at every temperature. Anharmonicity, the long free paths of sound waves, any electrons' heat and a film's interfaces are left out.", "known_error": "It usually reads low, and it failed its check on changes. For about 35 chalcogenide glasses and films at room temperature, it gave a median of about 0.75 of the measured value, and 0.6 to 1.15 for eight in ten. Most bulk selenides read about 0.7, as did Ge₂Sb₂Te₅, the best-measured film, while one laboratory's films and two Te-rich glasses mostly read high. It followed the changes among bulk Ge–Ga–Se glasses, but among like tellurides it did worse than assuming none. Other temperatures are unchecked, and many such glasses soften or crystallise below 600 K.", "at_300_k_w_per_m_k": 0.238, "along_x_y_and_z_at_300_k_w_per_m_k": [0.22, 0.268, 0.227], "by_temperature_w_per_m_k": {"100 K": 0.189, "150 K": 0.213, "200 K": 0.226, "250 K": 0.234, "300 K": 0.238, "400 K": 0.243, "500 K": 0.246, "600 K": 0.247}}, "dielectric_response": {"method": "Perturbation theory in r²SCAN+rVV10 by our DFT code, on one shifted k-point, with the ions' part from the harmonic modes at Γ. One soft mode can dominate that part in a cell.", "known_error": "These weren't checked against measurements, and defect levels in a quenched cell's gap can inflate them. In 99 chalcogenide cells the electronic constant was a median 6% above that of a method in VASP, and the static one 9%.", "electronic_dielectric_constant": 6.69, "static_dielectric_constant": 11.7, "mean_born_charges_e": {"Ge": 2.3, "S": -1.67}}, "run_times": ["r²SCAN+rVV10 relaxation, perturbation theory with a field and Allen–Feldman sums in our DFT code (100 atoms): 503 s on 16 vCPUs (AMD EPYC)."]}